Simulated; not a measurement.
{"formula": "Ca2Sc2Si2O", "space_group": "I4/mmm", "property": "Seebeck coefficient against doping and temperature", "of": {"carriers": "electrons"}, "method": {"name": "Boltzmann equation at a constant relaxation time, on r²SCAN's bands with spin–orbit coupling", "program": "The DFT code and BoltzTraP2 26.3.1", "known_error": "In our tests on six undoped semimetals at 300 K, it had the wrong sign in four, and missed the measured coefficients by 9 to 177 μV/K. In later tests with the DFT code on ScAs and WSi₂, whose bands overlap by over 1 eV, it had the right signs, and missed their small coefficients by up to 7 μV/K. Our only test on a doped crystal whose bands overlap by over 0.1 eV in r²SCAN was Cu₃SbSe₄, which is really a semiconductor, and there it missed measured coefficients by up to 340 μV/K."}, "notes": ["BoltzTraP2 interpolated the bands from 579 k-points that symmetry leaves distinct, and misses further points near the edges by about 2 meV.", "Each mass is that of one parabolic band with as many electrons and the same conductivity or Seebeck coefficient. Those are of the electrons alone, and count the undoped crystal's own among them.", "The values without an axis are for grains of all orientations side by side.", "While one sign of carrier conducts, the coefficient depends on how the relaxation time changes with energy, and not on its length. The second set of values has scattering in proportion to the density of states, which in doped crystals missed measurements by more, nearly always falling short, and sometimes had the wrong sign. Among undoped semimetals it had the measured sign in CoSi, NbP, NbAs, TaAs and ScAs, but on r²SCAN's bands not in Fe₂VAl.", "Doping only moves the Fermi level in the static crystal's bands, which is crude at 10²¹ per cm³. Phonon drag and polarons are left out, and whether the crystal can be so doped or so heated isn't calculated."], "caution": "Some of these results are doubtful; see the notes after them.", "structure": {"cell": {"a": 4.308, "c": 15.423}, "sites": [["Ca", "4e", 0, 0, 0.1716], ["Sc", "4c", 0, 0.5, 0], ["Si", "4e", 0, 0, 0.3762], ["O", "2a", 0, 0, 0]], "relaxed_in": "r²SCAN", "starting_structure": "a guess, made by putting other elements into a known structure and scaling its cell"}, "values": {"net_doping_per_cm3": [1e+18, 1e+19, 1e+20, 1e+21], "seebeck_coefficient_microvolt_per_K": {"300 K": [-20, -21, -24, -13], "600 K": [-15, -16, -22, -27], "900 K": [-5, -6, -12, -34]}, "seebeck_coefficient_with_scattering_by_density_of_states_microvolt_per_K": {"300 K": [31, 30, 24, -17], "600 K": [45, 45, 42, -6], "900 K": [42, 42, 42, 13]}, "seebeck_coefficient_by_axis_microvolt_per_K": {"a": {"300 K": [-40, -40, -42, -16], "600 K": [-41, -42, -47, -34], "900 K": [-30, -31, -38, -46]}, "c": {"300 K": [42, 42, 50, 99], "600 K": [69, 69, 77, 130], "900 K": [81, 82, 88, 128]}}, "conductivity_over_relaxation_time_1e18_per_ohm_m_s": {"300 K": [34, 34, 36, 53], "600 K": [37, 37, 38, 52], "900 K": [41, 41, 41, 52]}, "conductivity_over_relaxation_time_by_axis_1e18_per_ohm_m_s": {"a": {"300 K": [39, 39, 44, 78], "600 K": [42, 42, 45, 74], "900 K": [47, 47, 49, 72]}, "c": {"300 K": [24, 24, 21, 4.6], "600 K": [26, 26, 23, 7.5], "900 K": [28, 27, 25, 11]}}, "undoped_seebeck_coefficient_microvolt_per_K": {"300 K": -20, "600 K": -15, "900 K": -5}, "undoped_seebeck_coefficient_with_scattering_by_density_of_states_microvolt_per_K": {"300 K": 31, "600 K": 46, "900 K": 42}, "undoped_seebeck_coefficient_by_axis_microvolt_per_K": {"a": {"300 K": -40, "600 K": -41, "900 K": -30}, "c": {"300 K": 42, "600 K": 69, "900 K": 81}}, "undoped_conductivity_over_relaxation_time_1e18_per_ohm_m_s": {"300 K": 34, "600 K": 37, "900 K": 41}, "undoped_conductivity_over_relaxation_time_by_axis_1e18_per_ohm_m_s": {"a": {"300 K": 39, "600 K": 42, "900 K": 47}, "c": {"300 K": 24, "600 K": 26, "900 K": 28}}, "undoped_carriers_of_each_sign_per_cm3": {"300 K": 1.7e+20, "600 K": 2.2e+20, "900 K": 2.9e+20}, "fermi_level_above_the_conduction_band_bottom_eV": {"300 K": [0.08, 0.08, 0.1, 0.23], "600 K": [0.06, 0.06, 0.08, 0.23], "900 K": [0.05, 0.05, 0.07, 0.22]}, "conductivity_mass_in_electron_masses": {"300 K": [0.31, 0.31, 0.32, 0.54], "600 K": [0.38, 0.39, 0.4, 0.6], "900 K": [0.48, 0.48, 0.49, 0.67]}, "seebeck_mass_in_electron_masses": {"300 K": [1.3, 1.3, 1.3, 0.63], "600 K": [1.2, 1.2, 1.1, 0.79], "900 K": [1.1, 1.1, 1.0, 0.85]}, "highest_power_factor_over_relaxation_time_1e10_W_per_m_K2_s": {"300 K": 2.7, "600 K": 4.4, "900 K": 5.8}, "doping_at_that_power_factor_per_cm3": {"300 K": 3e+20, "600 K": 6e+20, "900 K": 1e+21}, "seebeck_coefficient_at_that_power_factor_microvolt_per_K": {"300 K": -26, "600 K": -31, "900 K": -34}, "overlap_of_these_bands_eV": 0.21}, "ground_state": {"method": "r²SCAN", "program": "dft", "energy_above_hull_meV_per_atom": 0, "magnetic_order": "none"}, "notes_on_the_results": {"notes": ["The undoped crystal's own electrons and holes change the coefficient by 10 μV/K or more up to 10²⁰ per cm³ at 300 K, up to 10²¹ at 600 K and up to 10²¹ at 900 K, and the second set's often at heavier doping and lower temperature too. Those values hang on the overlap, and on giving electrons and holes the same relaxation time. r²SCAN can close a real gap.", "The bands have an overlap of 0.21 eV, against an overlap of 0.21 eV without spin–orbit coupling. A narrow gap or an overlap can change much with the method, and these results with it.", "Within 0.3 eV of their bottom, the conduction bands have minima at a point near k = (0.08, 0.08, 1) (4 valleys). Here k is in the reciprocal axes of the conventional cell. Valleys with a barrier of under 15 meV between them count as one.", "If the real crystal has a gap, even HSE06 may leave it too narrow or closed, since the structure was relaxed without one, which can move the bonds that set it.", "The undoped values hang on the overlap, and the coefficient above all on the assumption that electrons and holes have the same relaxation time. At 300, 600 and 900 K the two sets disagree even in its sign, so the bands alone don't settle it.", "The highest power factor is sought among the dopings of 10¹⁷ to 10²¹ per cm³ that give the coefficient the carriers' own sign, and leave the Fermi level within 0.5 eV of the overlap. At 900 K it is still rising at one of those limits. At 300, 600 and 900 K its coefficient is under 100 μV/K in size, so the carriers' own conduction of heat would leave a poor thermoelectric.", "The remaining notes are on the crystal's structure and ground state.", "The ground state's bands, in r²SCAN, touch or overlap only slightly, and that functional can close a real gap."]}, "run_times": {"this_property": ["r²SCAN+SOC single point with band energies, 4 runs (7 atoms, 400 k-points): from 11 s (bands at 38 k-points) to 44 s (bands at 250 k-points) on 16 vCPUs (Intel Xeon), summing to 1.7 min.", "BoltzTraP2, band interpolation and Boltzmann transport (7 atoms, 7 bands, 579 irreducible k-points): 19 s on 4 vCPUs (Intel Xeon).", "BoltzTraP2, band interpolation and search for valleys (7 atoms, 7 bands, 579 irreducible k-points): 18 s on 4 vCPUs (Intel Xeon).", "Together these used 30 vCPU-minutes."]}}